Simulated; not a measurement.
{"formula": "Ba2MgSb2", "space_group": "Cmc2_1", "property": "piezoelectric response", "method": {"name": "r²SCAN+rVV10, from the Berry phases and stresses of strained cells, the Born charges and the vibrations at Γ, at 0 K, with the response to a field in r²SCAN", "program": "dft", "known_error": "In our tests of r²SCAN on three crystals like wurtzite, d₃₃ was 2 to 20% from the measured one, and a soft crystal's coefficients, or those whose electrons' and atoms' parts largely cancel, can be much further off."}, "notes": ["The coefficients are the independent ones of one domain, in Voigt's notation, with x along a and y in the plane of a and b. e is for a held strain, and d for a free crystal. Both change sign in the inverted crystal.", "The values leave out spin–orbit coupling.", "The remaining notes are on the crystal's structure and ground state.", "Without spin–orbit coupling, a narrow gap in r²SCAN+rVV10 of a compound of Sb, Te, Hg or Tl can be too wide as well as too narrow.", "With spin–orbit coupling a gap in r²SCAN+rVV10 is usually too narrow, so it needn't be nearer the real one than the gap without."], "values": {"largest_longitudinal_e_C_per_m2": 0.45, "largest_longitudinal_d_pC_per_N": 20.1, "largest_shear_d_pC_per_N": 30.5, "size_of_hydrostatic_d_pC_per_N": 3.7, "largest_longitudinal_g_mV_m_per_N": 139, "largest_thickness_coupling_k2_percent": 3.6, "largest_shear_thickness_coupling_k2_percent": 7.8, "largest_clamped_film_e31f_C_per_m2": 0.58, "largest_harvesting_figure_GPa": 2.5, "e_C_per_m2": {"e15": -0.03, "e24": -0.27, "e31": 0.03, "e32": -0.33, "e33": 0.45}, "d_pC_per_N": {"d15": -1.4, "d24": -17.3, "d31": -1.8, "d32": -14.7, "d33": 20.1}, "elastic_constants_GPa": {"C11": 67.8, "C12": 21.7, "C13": 23.5, "C22": 51.6, "C23": 23.4, "C33": 41.5, "C44": 15.3, "C55": 25.6, "C66": 27.1}}, "structure": {"cell": {"a": 4.901, "b": 18.34, "c": 8.477}, "sites": [["Ba", "4a", 0, 0.0351, 0], ["Ba", "4a", 0, 0.2049, 0.3244], ["Mg", "4a", 0, 0.408, 0.1448], ["Sb", "4a", 0, 0.1673, 0.7211], ["Sb", "4a", 0, 0.4393, 0.7956]], "relaxed_in": "r²SCAN+rVV10", "starting_structure": "a calculated one from the Open Quantum Materials Database"}, "ground_state": {"method": "r²SCAN+rVV10", "program": "dft", "energy_above_hull_meV_per_atom": 5, "magnetic_order": "none"}, "notes_on_the_results": {"notes": ["The longitudinal e is largest in size along c, at +0.45 C/m². Of that, +0.08 comes from the electrons with the atoms held, and +0.37 from the atoms' shifts, to which the vibration at 99 cm⁻¹ (66% Sb and 32% Ba, by kinetic energy) gives +0.27.", "A plate's most nearly longitudinal thickness vibration has a coupling k² of up to 3.6%, with the plate's normal along c. Along it, the static permittivity with the cell held is 14.8, and the stiffness against stretching is 42 GPa. A shear thickness vibration's k² is up to 7.8%, with the normal along (x, y, z) = (0.00, 0.51, 0.86). Its motion is along (x, y, z) = (0.00, 0.80, −0.59), with an e of 0.37 C/m² in size and a stiffness at zero field of 12.1 GPa. The static permittivity along that normal is 14.8.", "In a film that its substrate holds in the plane, the transverse coefficient e₃₁,f, which is the charge on its faces for a stretch in the plane, is up to 0.58 C/m² in size, with the film's normal along c. With that normal, e₃₁,f is −0.58 C/m² for a stretch along (x, y, z) = (0.00, 1.00, 0.00), against −0.22 for one across that. Of the −0.58, −0.03 comes from the electrons with the atoms held, and −0.55 from the atoms' shifts, to which the vibration at 119 cm⁻¹ (71% Sb and 27% Ba, by kinetic energy) gives −0.28. The harvesting figure e₃₁,f²/ε is up to 2.5 GPa, with the normal along c, where the film's relative permittivity is 15.4.", "In size, the largest longitudinal d is 20.1 pC/N, along c. The largest voltage coefficient g of a plate with electrodes on its faces, which is d over the free crystal's permittivity, both along its normal, is 139 mV m/N, along c. The largest shear coefficient of any cut is 30.5 pC/N in size, with the field along (x, y, z) = (0.00, 0.53, 0.85), and the shear in a plane that contains the field. The hydrostatic coefficient, which is the polarisation that an equal pressure on all sides gives, is 3.7 pC/N in size. For a field along the polar axis, in whichever sense gives the larger result, the least of the three principal strain coefficients is −14.7 pC/N.", "The remaining notes are on the crystal's structure and ground state.", "The crystal lies 5 meV per atom above another structure of this formula, one built by analogy with a form of Ba₂ZnSb₂, in space group Ibam."]}, "run_times": {"this_property": ["r²SCAN+rVV10 finite-difference Γ-point phonons with their ground state (10 atoms, 60 k-points): 2.6 min on 16 vCPUs (Intel Xeon).", "r²SCAN DFPT permittivity and Born charges with their ground state (10 atoms, 60 k-points, 225-point k-mesh for the density and further k-points of its own for the field's response): 85 s on 16 vCPUs (Intel Xeon).", "r²SCAN+rVV10 single point with Berry-phase polarisation, 7 runs (10 atoms, 196 k-points): 17 to 46 s each on 16 vCPUs (Intel Xeon), summing to 3.4 min.", "Together these used 2.0 vCPU-hours."]}}